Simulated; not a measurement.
{"formula": "Mg2Al4Si5O18", "space_group": "Cccm", "property": "surface energy and band edges", "of": {"face": "(1 1 1)", "termination": "half a plane of O, with O at 0.35 Å and Mg at 0.51 Å beneath it as cut"}, "method": {"name": "r²SCAN on a slab, with HSE06 for the band edges that are marked so", "program": "dft", "known_error": "In our tests on ten faces, ionisation energies were on average 0.4 eV off in HSE06 and 0.8 in r²SCAN, and up to 1.1 and 1.7 too low (MgO), and seven faces' affinities 0.3 and 0.4 eV off on average, and up to 0.9 and 1.2; the surface energy is untested."}, "notes": ["The cut parts groups that share a corner in the crystal, and leaves the bridging O on only one of them. Such a face may bond again in a way that wasn't found, and lie much lower.", "The band edges are the crystal's own, and leave out the face's states in the gap.", "The cut leaves half of one plane on each side, and a face that ends in a whole plane can have very different values.", "The cut breaks 4.8 Al–O (1.76 to 1.77 Å), 3.2 Mg–O (2.10 to 2.11 Å) and 1.6 Si–O (1.59 Å) bonds per nm², for the two new faces together.", "The slab is bare and stoichiometric. A learned potential (PET-OMat) chose its cut and starting positions, from which r²SCAN relaxed it, with its middle held. A reconstruction may have been missed.", "The remaining notes are on the crystal's structure and ground state.", "The gap in r²SCAN is typically 20 to 30% too narrow, by our tests."], "caution": "Some of these results are doubtful; see the notes after them.", "values": {"surface_energy_J_per_m2": 1.57, "ionisation_energy_eV": 7.98, "electron_affinity_eV": 2.35, "ionisation_energy_hse06_eV": 8.83, "electron_affinity_hse06_eV": 2.1, "gap_at_face_eV": 3.83, "filled_surface_states_above_valence_top_eV": 1.34, "empty_surface_states_below_conduction_bottom_eV": 0.45, "tensile_surface_stress_averaged_over_directions_N_per_m": 1.9, "outer_atoms_move_out_from_slab_middle_A": {"O": -0.2}}, "structure": {"cell": {"a": 9.721, "b": 17.09, "c": 9.37}, "sites": [["Mg", "8h", 0, 0.1624, 0.25], ["Al", "8k", 0.25, 0.25, 0.25], ["Al", "8l", 0.1916, 0.0508, 0], ["Si", "4a", 0, 0, 0.25], ["Si", "8l", 0.0781, 0.3071, 0], ["Si", "8l", 0.2381, 0.6355, 0], ["O", "8l", 0.0797, 0.6648, 0], ["O", "8l", 0.1851, 0.3774, 0], ["O", "8l", 0.2499, 0.5435, 0], ["O", "16m", 0.0836, 0.0625, 0.1511], ["O", "16m", 0.1028, 0.2524, 0.1413], ["O", "16m", 0.189, 0.1737, 0.3584]], "relaxed_in": "r²SCAN", "starting_structure": "a calculated one from the Materials Project", "slab": {"atoms": 174, "thickness_A": 18.8, "surface_cell": {"a": 9.83, "b": 13.5, "gamma": 69.1}}}, "ground_state": {"method": "r²SCAN", "program": "dft", "energy_above_hull_meV_per_atom": 0, "magnetic_order": "none"}, "notes_on_the_results": {"notes": ["Relaxing forms new Al–O bonds of 1.76 Å in place of severed ones.", "It moves Mg atoms by up to 1.8 Å, so the values are of a face that has rearranged, and may no longer end as it was cut.", "The face's states suggest that broken Si–O bonds are left dangling, and a face that rebonds can have a far lower energy and other band edges.", "The surface stress isn't converged with thickness: a thinner slab gives 1.5 N/m.", "Another cut of this face gives 1.71 J/m².", "Another cut of this face gives 1.68 J/m².", "The remaining notes are on the crystal's structure and ground state.", "Learned potentials relaxed some other structures of this formula and put them higher, and DFT didn't calculate them, so one may still be lower."]}, "run_times": {"this_property": ["The learned potential PET-OMat, first guess at the structure, which DFT may not use (58 atoms): 10 s on 4 vCPUs (Intel Xeon).", "The learned potential PET-OMat, screening and relaxations of candidate slabs, 6 runs: from 3.3 min (at most 128 atoms, 1 face) to 25 min (at most 200 atoms, 7 faces) on 16 vCPUs, summing to 53 min.", "r²SCAN relaxation in a fixed cell (174 atoms, 2 k-points, cell with vacuum, 8 steps): 6 s on one H100 GPU.", "r²SCAN single point (174 atoms, 6 k-points, cell with vacuum): 5 s on one H100 GPU.", "r²SCAN single point (58 atoms, 30 k-points): 41 s on 4 vCPUs (Intel Xeon Platinum 8488C).", "r²SCAN single point, 22 runs: from 9 s (58 atoms, 3×3×3 k-mesh) to 8.1 min (174 atoms, 36 k-points, cell with vacuum) on 16 vCPUs (AMD EPYC), summing to 29 min.", "r²SCAN relaxation in a fixed cell, 8 runs (4 k-points, cell with vacuum): from 41 s (116 atoms, 5 steps) to 97 s (174 atoms, 7 steps) on 16 vCPUs (AMD EPYC), summing to 9.7 min.", "r²SCAN single point with band energies, 5 runs: from 11 s (58 atoms, 3×3×3 k-mesh, bands at 1 k-point) to 3.3 min (174 atoms, 6 k-points, bands at 14 k-points, cell with vacuum) on 16 vCPUs (AMD EPYC), summing to 11 min.", "r²SCAN single point with band energies (58 atoms, 8 k-points, bands at 1 k-point): 18 s on 4 vCPUs (AMD EPYC).", "HSE06 single point with band energies (58 atoms, 8 k-points, bands at 1 k-point): 22 s on 32 vCPUs (AMD EPYC).", "HSE06 single point, 4 runs (116 atoms, cell with vacuum): from 95 s (2 k-points) to 3.1 min (4 k-points) on 16 vCPUs (AMD EPYC), summing to 8.0 min.", "Together these used 30 vCPU-hours and 11 s of an H100.", "These runs were for 7 cuts of its faces together."]}}